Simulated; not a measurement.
{"formula": "YAu", "space_group": "Cmcm", "property": "phonon-limited electrical resistivity", "method": {"name": "An attempt at harmonic phonons and their coupling to the electrons by linear response in r²SCAN, without spin–orbit coupling, and then at the Boltzmann equation, whose result our own script scales to the converged plasma energy", "program": "dft", "known_error": "In our tests, several metals that have been made had an imaginary phonon in PBEsol, and of the 48 that didn't, three had one in r²SCAN."}, "notes": ["The DFT code relaxed the crystal again in r²SCAN, where its volume is the same. Linear response gave its harmonic phonons and their coupling to the electrons, on a mesh that stands for a supercell 21 Å wide. The electrons' smearing of 0.4 eV, with which the phonons were calculated, can hide a weak charge-density wave. For the sums over the Fermi surface, the phonons and their coupling were interpolated onto a much denser mesh.", "Spin–orbit coupling is left out, which may matter with Au."], "caution": "Some of these results are doubtful; see the notes after them.", "values": {"resistivity_300K_microohm_cm": null}, "structure": {"cell": {"a": 3.742, "b": 10.964, "c": 4.638}, "sites": [["Y", "4c", 0, 0.1383, 0.25], ["Au", "4c", 0, 0.4125, 0.25]], "relaxed_in": "r²SCAN", "starting_structure": "a calculated one from the Materials Project"}, "ground_state": {"method": "r²SCAN", "program": "dft", "energy_above_hull_meV_per_atom": 0, "magnetic_order": "none"}, "notes_on_the_results": {"notes": ["No value is given. Its phonons are all real on one set of meshes, but weren't settled on earlier ones, and no wider mesh has confirmed them. There were 5 runs, in which the phonons' mesh, the k-points and the Fermi surface's mesh stood for supercells of the following widths. At 11, 34 and 82 Å, some phonons came out imaginary between the calculated wavevectors, and λ was 0.37. At 14, 28 and 111 Å, some phonons came out imaginary between the calculated wavevectors, and λ was 0.38. At 16, 31 and 94 Å, the same happened. At 18, 36 and 109 Å, some phonons came out imaginary between the calculated wavevectors. At 21, 42 and 126 Å, the softest phonons depended much on their interpolation, and λ was 0.39. No larger mesh was tried, by our limits on a calculation's memory and time.", "The run's numbers follow all the same. They may be far off.", "By the Boltzmann equation, phonons give a perfect crystal 29.5 μΩ cm at 300 K, as the inverse of its mean conductivity. It is 24.2 along a, 38.4 along b and 29.1 along c.", "Carriers, in r²SCAN: a plasma energy of 3.82 eV, 0.67 states per eV per atom at the Fermi level, and a root mean square speed of 0.44 × 10⁶ m/s. The plasma energy is a root mean square over directions. It is 4.15 along a, 3.50 along b and 3.78 along c.", "Scattering: λ = 0.39, and λ_tr = 0.36 with each collision counted by how much it turns the current. Half of λ_tr comes from phonons under 11.0 meV. The lifetime, by Drude's formula, is 11.4 fs.", "In μΩ cm, the resistivity is 1207 λ_tr over the square of the plasma energy in eV, times 0.98 for how fully 300 K excites the phonons, and times 1.00 for the rest: the current favours the states that scatter least, and the bands change within kT of the Fermi level. With only the temperature and the phonons' excitation changed, as in Ziman's formula, it rises by 0.347% per K at 300 K, and falls to 5.85 μΩ cm at 77 K, where that formula errs high. Half of the resistivity at 77 K comes from phonons under 9.5 meV.", "The mean free path, weighted by the current, is 6.22 nm. A square wire 8 nm wide along a, the best of three directions at right angles, would have 34.0 μΩ cm, if its walls scatter every electron diffusely. Wires in other directions may differ: in our two tests on cubic metals, they gave up to 7% more in NiAl, and about twice as much in ReO₃.", "By Drude's formula, the resistivity is scaled from the plasma energy on the Fermi surface's mesh to the converged one. The mean free path isn't scaled, and its change with the mesh isn't given. With an eighth of the points on the mesh for the Fermi surface, the resistivity comes out within 1%, and the wire's differs by 6%. The full mesh's density of states is within 3% of the converged one. These numbers are from the run at 21, 42 and 126 Å. Plainly interpolated, some phonons would be imaginary, and only their correction on a finer mesh of k-points makes them real, so λ is rougher than usual."]}, "run_times": {"this_property": ["r²SCAN single point (4 atoms, 120 k-points): 5 s on 4 vCPUs (AMD EPYC).", "r²SCAN relaxation (4 atoms, 420 k-points, 4 steps): 11 s on 4 vCPUs (AMD EPYC).", "r²SCAN relaxation (4 atoms, 2,160 k-points, 4 steps): 13 s on 16 vCPUs (AMD EPYC).", "r²SCAN DFPT electron–phonon coupling with its ground state, Boltzmann resistivity and Eliashberg equations, 4 runs (4 atoms): from 22 min (288 k-points, 36-point q-mesh, 7,776-point fine k- and q-mesh) to 86 min (576 k-points, 72-point q-mesh, 15,552-point fine k- and q-mesh) on 60 vCPUs (Intel Xeon), summing to 2.6 h.", "r²SCAN DFPT electron–phonon coupling with its ground state, Boltzmann resistivity and Eliashberg equations, stopped early after an imaginary phonon (4 atoms, 384 k-points, 48-point q-mesh): 39 min on 60 vCPUs (Intel Xeon).", "Together these used 196 vCPU-hours."]}}